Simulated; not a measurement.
{"formula": "BaPdZn", "space_group": "P6_3/mmc", "property": "plasma frequency and Fermi velocity", "method": {"name": "r²SCAN", "program": "The DFT code and BoltzTraP2 26.3.1", "known_error": "In our tests on 28 metals, its plasma frequencies missed the measured ones by 13% in the median and were mostly too high, most of all in the magnets Fe and FeSn, at 1.7 and 2.6 times the measured."}, "notes": ["BoltzTraP2 interpolated the bands from 12642 irreducible k-points. The sums over the Fermi surface are at 300 K, without spin–orbit coupling. The plasma frequency is Drude's, unscreened. All electrons are taken to have one mean free path λ, which isn't calculated. Correlations that make electrons heavier are left out."], "values": {"plasma_frequency_eV": 4.15, "rms_fermi_velocity_1e5_m_per_s": 6.63, "resistivity_times_mean_free_path_1e-16_ohm_m2": 20.0, "lowest_plasma_frequency_eV": 3.42, "highest_plasma_frequency_eV": 4.47, "resistivity_times_mean_free_path_along_best_axis_1e-16_ohm_m2": 17.8, "resistivity_times_mean_free_path_along_worst_axis_1e-16_ohm_m2": 26.8}, "structure": {"cell": {"a": 4.467, "c": 9.248}, "sites": [["Ba", "2a", 0, 0, 0], ["Pd", "2c", "1/3", "2/3", 0.25], ["Zn", "2d", "1/3", "2/3", 0.75]], "relaxed_in": "r²SCAN", "starting_structure": "a calculated one from the Open Quantum Materials Database"}, "ground_state": {"method": "r²SCAN", "program": "dft", "energy_above_hull_meV_per_atom": 0, "magnetic_order": "none"}, "notes_on_the_results": {"notes": ["The plasma frequency is 4.47 eV in the ab plane and 3.42 along c, with a root mean square of 4.15. On their own k-mesh, these sums have 0.40 states per eV and atom at the Fermi level.", "The resistivity times λ is 17.8 × 10⁻¹⁶ Ω m² in the ab plane and 26.8 along c, with a harmonic mean of 20.0."]}, "run_times": {"this_property": ["r²SCAN single point with band energies, 2 runs (6 atoms, 405 k-points): 11 s (bands at 48 k-points) and 17 s (bands at 108 k-points) on 4 vCPUs (AMD EPYC).", "BoltzTraP2, band interpolation and Boltzmann transport, 5 runs (6 atoms, 4 bands): from 7 s (48 irreducible k-points) to 44 s (1,771 irreducible k-points) on 4 vCPUs (AMD EPYC), summing to 86 s.", "BoltzTraP2, band interpolation and Boltzmann transport, 2 runs (6 atoms, 4 bands): 2.6 min (4,650 irreducible k-points) and 19 min (12,642 irreducible k-points) on 32 vCPUs (Intel Xeon).", "r²SCAN single point with band energies, 18 runs (6 atoms, 405 k-points): from 8 s (bands at 288 k-points) to 34 s (bands at 2,107 k-points) on 16 vCPUs (AMD EPYC), summing to 5.3 min.", "Together these used 13 vCPU-hours."]}}